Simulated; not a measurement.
{"formula": "V6Fe5Ru", "space_group": "Immm", "property": "magnetic ground state among collinear orders", "method": {"name": "r²SCAN", "program": "dft", "known_error": "On metals of V to Ni other than oxides and halides in our tests, it told rightly whether a magnet has a net moment or is an antiferromagnet in 82 of 96, made strong magnets' net moments 14% too large on average, and gave moments to 13 of 22 that have no magnetic order. Its competing phases and elements may have used any of our builds. Put on one zero, their energies agreed within 0.13 meV per atom in nine of ten, but about one magnetic run in fifty ended in another state."}, "notes": ["The moments are spins alone, and a site's is that within a sphere whose radius is about 0.4 of its atom's shortest bond.", "A label such as V1 counts that element's sites, in the structure's order.", "The polarisation is averaged over about 0.1 eV.", "Moments that are too large can reverse the polarisation's sign, as they do in iron.", "r²SCAN puts the magnetic metals Cr, Fe and Co too low in energy beside many of their compounds, so one that has been made can seem unstable, most of all where that element is among its competing phases.", "In our tests r²SCAN made most magnetic metals' net moments too large, a few by over half. A weak moment can be several times too large, and even a large one may not be real."], "caution": "Some of these results are doubtful; see the notes after them.", "values": {"magnetic_order": "ferrimagnetic", "kind_of_order_is_decided_in_this_method": true, "net_moment_μB_per_formula_unit": 4.76, "magnetisation_T": 0.37, "site_moments_μB": {"V1": -0.83, "V2": -1.06, "Fe1": 2.34, "Fe2": 2.4, "Fe3": 2.39, "Ru": 0.42}, "spin_polarisation_at_fermi_level_percent": 39, "list_of_orders": [{"order": "the ground state's order (spins opposed in all of the Fe3–V2 pairs at 2.52 Å, all of the Fe1–V1 pairs at 2.53 Å, all of the Fe2–V1 pairs at 2.53 Å and all of the Fe2–V2 pairs at 2.54 Å)", "energy_meV_per_magnetic_atom": 0}, {"order": "spins opposed in all of the Fe3–V2 pairs at 2.52 Å, none of the Fe1–V1 pairs at 2.53 Å, all of the Fe2–V1 pairs at 2.53 Å and all of the Fe2–V2 pairs at 2.54 Å (0.4 to 0.9 μB on V)", "energy_meV_per_magnetic_atom": 30}, {"order": "spins opposed in half of the Fe3–V2 pairs at 2.52 Å, all of the Fe1–V1 pairs at 2.53 Å, all of the Fe2–V1 pairs at 2.53 Å and all of the Fe2–V2 pairs at 2.54 Å", "energy_meV_per_magnetic_atom": 34}]}, "structure": {"cell": {"a": 4.15, "b": 5.861, "c": 12.482}, "sites": [["V", "4g", 0, 0.2461, 0], ["V", "8l", 0, 0.2518, 0.3319], ["Fe", "2b", 0, 0.5, 0.5], ["Fe", "4i", 0, 0, 0.1666], ["Fe", "4j", 0.5, 0, 0.333], ["Ru", "2c", 0.5, 0.5, 0]], "relaxed_in": "r²SCAN", "starting_structure": "a calculated one from the Alexandria database"}, "ground_state": {"method": "r²SCAN", "program": "dft", "energy_above_hull_meV_per_atom": 107}, "notes_on_the_results": {"notes": ["By their coarse meshes of k-points, the list's energies can be several meV off.", "Spins are opposed in all of the Fe3–V2 pairs at 2.52 Å and in all of the Fe1–V1 pairs at 2.53 Å.", "This is the lowest state found from 88 collinear starts. The list's distances and energies, per V or Fe atom, are from rougher runs with fewer k-points, on the structure relaxed from parallel spins. Some spins of a parallel start turned over by themselves, so there is no relaxed parallel state to compare with. The list leaves out further states, from +39 up."]}}